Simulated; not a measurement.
{"formula": "PaOBr", "space_group": "P2/m", "property": "relaxed structure and formation energy", "method": {"name": "r²SCAN+rVV10", "program": "dft", "known_error": "On compounds of Pa to Cm in our tests, with or without rVV10, it missed over 50 measured formation enthalpies by 0.07 to 0.08 eV per atom and 147 volumes by 2.2% on average. Its competing phases and elements may have used any of our builds. Put on one zero, their energies agreed within 0.13 meV per atom in nine of ten, but about one magnetic run in fifty ended in another state."}, "notes": ["A learned potential took the relaxation's first steps, and DFT finished it. No distortion of lower symmetry was looked for, except any that an order of spins or orbitals brings, so the crystal may be unstable against one.", "The hull is built from a list of measured and predicted phases of these elements, in the same method. Most of those were relaxed by a learned potential and then loosely by DFT, which in a few left the potential's cell as it was.", "In our tests the cohesive energies of Th to Cm missed by up to 1 eV per atom.", "A label such as Pa1 counts that element's sites, in the structure's order.", "The formation energy is relative to tetragonal Pa, O₂ molecules and solid Br₂.", "Few compounds of Pa have been made, so a missing competing phase is likelier than usual.", "A partly filled 5f shell has several states in r²SCAN, and a calculation can end in one that is up to 0.1 eV per atom above the lowest, with another gap and another ranking of the magnetic orders. An order of the 5f electrons can distort a crystal far more here than it really does: in our tests it strained a cubic one by 3.5%.", "The moments on protactinium are the spins alone, without the orbital moment, which opposes the spin and is usually as large or larger. The real moments on protactinium, and their order, may be quite different, or they may vanish.", "Protactinium has no stable isotope, so this crystal is radioactive.", "Its gap is called direct or indirect in the zone of the magnetic cell, which is twice as large as the crystal's primitive cell and folds its bands. r²SCAN puts the filled 5f levels of protactinium too high and the empty ones too low, so the real gap may be much wider than r²SCAN's, as it was by 1.5 to 2 eV in our tests of three dioxides.", "r²SCAN+rVV10 can choose the wrong magnetic order, or give one to a crystal that really has none."], "caution": "Some of these results are doubtful; see the notes after them.", "structure": {"cell": {"a": 6.799, "b": 3.928, "c": 10.237, "beta": 103.32}, "sites": [["Pa", "2m", 0.1194, 0, 0.3638], ["Pa", "2n", 0.3713, 0.5, 0.636], ["O", "2m", 0.2027, 0, 0.6076], ["O", "2n", 0.3071, 0.5, 0.3995], ["Br", "2m", 0.385, 0, 0.1578], ["Br", "2n", 0.1119, 0.5, 0.8462]], "relaxed_in": "r²SCAN+rVV10", "before_relaxation": {"source": "a calculated one from the Alexandria database", "space_group": "C2/m", "cell": {"a": 6.805, "b": 3.929, "c": 11.187, "beta": 92.81}, "sites": [["Pa", "4i", 0.1567, 0, 0.3756], ["O", "4i", 0.1738, 0, 0.59], ["Br", "4i", 0.475, 0, 0.1888]]}}, "values": {"formation_energy_eV_per_atom": -2.663, "energy_above_hull_meV_per_atom": 11, "cohesive_energy_eV_per_atom": 6.39, "band_gap_eV": 0.27, "gap_is_direct": false, "least_direct_gap_eV": 0.31, "density_g_per_cm3": 8.16, "volume_Å3_per_atom": 22.17, "magnetic_order": "antiferromagnetic", "kind_of_order_is_decided_in_this_method": null, "net_moment_μB_per_formula_unit": 0.0, "formation_energy_with_spin_orbit_eV_per_atom": -2.658, "band_gap_with_spin_orbit_eV": 0.23, "dimensions_of_bonding": 2, "is_polar": false, "nearest_neighbours_Å": {"Pa–O": 2.26, "Pa–Br": 3.07}, "neighbours": {"Pa1": "4 O (1 at 2.28, 2 at 2.32 and 1 at 2.43 Å) and 3 Br (2 at 3.07 and 1 at 3.08 Å)", "Pa2": "4 O (2 at 2.26, 1 at 2.30 and 1 at 2.36 Å) and 3 Br (2 at 3.07 and 1 at 3.08 Å)", "O1": "4 Pa (2 at 2.26, 1 at 2.28 and 1 at 2.43 Å)", "O2": "4 Pa (1 at 2.30, 2 at 2.32 and 1 at 2.36 Å)", "Br1": "3 Pa (2 at 3.07 and 1 at 3.08 Å)", "Br2": "3 Pa (2 at 3.07 and 1 at 3.08 Å)"}, "shortest_distances_of_other_pairs_Å": {"Pa–Pa": 3.51}, "lowest_mixture_of_other_formulas": [{"formula": "PaOBr2", "space_group": "R3m", "share_of_atoms": 0.667, "formation_energy_eV_per_atom": -2.555, "structure_is_from": "Alexandria"}, {"formula": "PaO2", "space_group": "Fm-3m", "share_of_atoms": 0.25, "formation_energy_eV_per_atom": -3.884, "structure_is_from": "the Materials Project"}, {"formula": "Pa", "share_of_atoms": 0.083}], "energy_above_that_mixture_meV_per_atom": 11}, "notes_on_the_results": {"notes": ["The values with spin–orbit coupling rest on a further run, with no atom moved and the spins started at 22° to c. All the others leave it out. With Pa to Cm we haven't tested the coupling's effect on the formation energy against measurement, and it can differ much between functionals and between programs.", "The crystal's relaxation moved far from the starting structure.", "The crystal's relaxation began in space group C2/m with 6 atoms in the primitive cell, and didn't keep that symmetry.", "Through its 4 O and 3 Br, each Pa shares edges with 9 Pa.", "The strongest bonds, judged by their lengths, form layers, and the shortest contact between those is Br–Br at 3.80 Å.", "Learned potentials relaxed some other structures of this formula and put them higher, and DFT didn't calculate them, so one may still be lower.", "Against the structure on which the magnetic orders were first compared, the lowest one's relaxation shifts atoms by up to 0.06 Å.", "The starting and relaxed structures are both distorted forms of one more symmetric crystal, but about different axes of it. So the two cells' axes are turned against each other, and their lengths and sites can't be compared one by one. The given structure, and any values by direction, are those of one domain of that distortion. A mixture of domains, or warmth, could average the distortion out.", "Spin–orbit coupling changes the gap by at most a third, and on average narrows the direct gaps by under a third of the least one, so the bands are taken not to be inverted by it.", "The runs that ranked the magnetic orders may have filled the f orbitals differently. Another order may be as low or lower, so the one that is given isn't established."]}, "run_times": {"relaxation_and_ground_state": ["The learned potential PET-MAD, first guess at the structure, which DFT may not use (6 atoms): 19 s on 4 vCPUs (AMD EPYC).", "r²SCAN+rVV10 single point, 9 runs (6 atoms): from 10 s (160 k-points, light settings) to 27 s (160 k-points, spin-polarised, light settings) on 4 vCPUs (AMD EPYC), summing to 2.3 min.", "r²SCAN+rVV10 single point, 11 runs (spin-polarised, light settings): from 7 s (12 atoms, 80 k-points) to 22 s (24 atoms, 48 k-points) on 16 vCPUs, summing to 1.9 min.", "r²SCAN+rVV10 relaxation, 12 runs (spin-polarised): from 11 s (6 atoms, 300 k-points, 2 steps) to 98 s (24 atoms, 40 k-points, 8 steps) on 16 vCPUs, summing to 8.2 min.", "r²SCAN+rVV10 single point with band energies, 3 runs (24 atoms, spin-polarised): from 40 s (32 k-points, bands at 14 k-points) to 1.8 min (90 k-points, bands at 156 k-points) on 16 vCPUs, summing to 4.1 min.", "r²SCAN+rVV10+SOC single point with band energies, 2 runs (24 atoms, 32 k-points): 85 s (bands at 14 k-points) and 1.8 min (with a search for the band edges over many further k-points) on 16 vCPUs (AMD EPYC).", "Together these used 4.8 vCPU-hours."]}}